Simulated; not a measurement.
{"material": "amorphous TeO₂", "defect": "holes trapped by the film itself, singly and as a closed-shell pair", "method": "These results are calculated by density functional theory, in the hybrid HSE06 unless a key names another functional. The film is modelled by 6 periodic cells, with no surface, which were chosen from 8 for a low energy and a wide gap. First the learned potential PET-MAD-S 1.6 quenched them from the melt at about 50 K/ps, with springs to keep hot anions from pairing. r²SCAN then aged each by keeping whichever of over 100 local disturbances lowered it, and r²SCAN+rVV10 relaxed it to zero stress. Plain r²SCAN then relaxed its atoms once more. Each site is one cell, with the deepest trap that was found in it at each charge. A pair can lie elsewhere than a single carrier, or switch several bonds, so U needn't be one trap's. Our plane-wave PAW DFT code relaxed each charge at fixed volume and spin, first in r²SCAN (500 eV) from distorted starts and from the neighbouring charges' structures, and then in HSE06 (450 eV) from the best of those, at Γ. Spin–orbit coupling and zero-point motion are left out. Charged cells have Kumagai and Oba's correction, and vertical levels that of Gake et al., both in our own code, with the film's dielectric constants from perturbation theory in r²SCAN, at Γ in one to three of its cells.", "known_error": "In our tests, mostly on vacancies, H and main-group guests in oxides and nitrides, a site's thermodynamic level in HSE06 moved by 0.05 eV in VASP at the same structures (root mean square), by 0.2 in a cell four times as large, and by 0.2 with 60% more starts, which moved a mean of six sites by 0.1. Most hardly moved, and a few by 1 eV or more. Those starts moved HSE06's vertical levels by 0.4 eV, and formation energies in both HSE06 and r²SCAN by 0.2, apart from two sites in Si₃N₄. Where we compared them, HSE06's gaps of such cells lay from about 1.5 eV under measured ones (SiO₂ and AlN) to about 1 over (Nb₂O₅), so whether a level near an edge is in a real film's gap isn't settled.", "check_against_measurements": "In HSE06, eleven vertical levels in amorphous oxides were 0.9 eV from measured absorption, photoemission and detrapping energies (root mean square), which misses our bar of 0.6, though an absorption also has the attraction that these leave out. The error in a change was 1.2 eV, against 2.1 for predicting none. HSE06's thermodynamic levels in two silicate glasses failed against redox potentials in melts: under 80% of pairs were in order, and changes were worse than predicting none. A melt compensates each charge and these cells don't, and the errors follow the defect's charge, by about 1 eV for each unit.", "definitions": "A level is the Fermi level at which two relaxed charges are equal in energy, whatever barrier lies between them. A vertical level keeps the atoms of its first charge, and has no attraction between electron and hole. Each method's edges are its own highest filled and lowest empty levels of the same cell with nothing added. They can be tail states, and they and the film's own traps can lie on the miscoordinated atoms that a fast quench leaves. U is the level at which a charge gains an electron less that at which it loses one. A carrier counts as spread if under about half of it lies in a sphere of 15 atoms' volume. So small a cell can't hold a shallow, hydrogen-like state. A state with no unpaired electron is spin-restricted. Each method has its own state of each charge, which is the lowest that it found, except that one with a spread carrier has to be 0.7 eV lower to count. Charges that weren't tried can be lower, as the film itself can trap further carriers. A bond is any contact within 0.45 Å of the covalent radii's sum that no third atom bridges at over 80°. An atom's spin or share is that in its Voronoi cell.", "charges_tried": ["+2", "+1", "0"], "site": "5 of 6", "the_host_cells_atoms_by_number_of_bonds_in_r2scan": {"O": {"1": 1, "2": 65, "3": 2}, "Te": {"3": 4, "4": 25, "5": 5}}, "structure_before_relaxing_made_from_the_r2scan_host": {"lattice_angstrom": [[12.574, 0.032, -0.291], [0.032, 11.665, -0.038], [-0.258, -0.028, 11.181]], "positions_angstrom": {"O1": [0.52, 10.68, 10.92], "O2": [9.91, 9.44, 11.04], "O3": [12.0, 6.35, 7.0], "O4": [8.89, 9.52, 8.34], "O5": [4.93, 3.18, 3.25], "O6": [6.46, -0.12, 7.55], "O7": [4.6, 9.56, 8.52], "O8": [0.68, 1.21, 1.85], "O9": [9.01, 0.64, 2.84], "O10": [11.09, 11.69, 1.12], "O11": [9.61, 11.72, 9.86], "O12": [6.36, 7.55, 6.19], "O13": [-0.22, 10.76, 5.29], "O14": [4.66, 12.08, 9.46], "O15": [1.42, 6.63, 9.07], "O16": [10.98, 7.54, 3.97], "O17": [11.36, 1.47, 5.53], "O18": [5.61, 6.87, 1.09], "O19": [7.03, 4.69, 2.58], "O20": [1.68, 0.6, 4.21], "O21": [7.21, 0.38, 4.92], "O22": [8.12, 9.42, 5.86], "O23": [4.59, 0.65, 3.87], "O24": [3.28, 0.11, 6.55], "O25": [2.53, 8.53, 4.22], "O26": [6.28, 4.88, 5.24], "O27": [0.02, 3.37, 7.54], "O28": [4.79, 9.3, 2.68], "O29": [5.61, 9.98, 0.07], "O30": [5.69, 5.47, 7.79], "O31": [7.09, 2.93, 7.93], "O32": [1.32, 0.84, 9.11], "O33": [3.72, 7.37, 7.41], "O34": [8.34, 7.42, 3.87], "O35": [7.58, 5.13, 9.59], "O36": [7.89, 8.66, 1.48], "O37": [6.65, 11.11, 2.4], "O38": [5.49, 1.29, 0.87], "O39": [0.52, 7.61, 2.52], "O40": [2.51, 8.98, 1.06], "O41": [3.1, 2.18, 10.62], "O42": [5.11, 4.01, 11.7], "O43": [0.84, 6.34, 4.96], "O44": [9.68, 4.63, 2.77], "O45": [0.65, 10.22, 2.67], "O46": [10.0, 9.7, 2.61], "O47": [5.34, 10.16, 5.55], "O48": [10.81, 9.16, 6.41], "O49": [1.93, 9.74, 8.71], "O50": [10.05, 4.81, 7.82], "O51": [2.04, 5.76, 11.63], "O52": [7.14, 1.06, 10.08], "O53": [2.51, 4.11, 2.59], "O54": [10.71, 2.78, 1.19], "O55": [10.77, 4.08, 5.16], "O56": [1.33, 8.16, 6.81], "O57": [4.98, 7.26, 4.18], "O58": [8.3, 6.22, 0.66], "O59": [10.3, 7.45, 8.75], "O60": [10.53, 5.27, -0.52], "O61": [3.19, 4.52, 9.29], "O62": [9.31, 2.81, 9.74], "O63": [8.18, 2.91, 4.42], "O64": [10.93, 11.56, 7.61], "O65": [2.87, 2.57, 7.71], "O66": [3.0, 2.61, 5.1], "O67": [12.52, 3.76, 3.04], "O68": [0.62, 3.38, 0.46], "Te69": [6.67, 8.85, 4.73], "Te70": [9.38, 10.82, 1.13], "Te71": [9.65, 7.74, 2.56], "Te72": [0.66, 9.06, 1.11], "Te73": [5.09, 2.16, 10.44], "Te74": [8.06, 4.77, 4.2], "Te75": [10.74, 3.15, 3.32], "Te76": [2.0, 1.42, 6.29], "Te77": [3.09, 9.16, 7.18], "Te78": [2.12, -0.57, 10.08], "Te79": [0.92, 4.69, 1.84], "Te80": [2.96, 6.22, 10.08], "Te81": [5.95, 10.69, 9.18], "Te82": [5.45, 0.39, 5.89], "Te83": [9.3, 8.22, 6.93], "Te84": [7.28, 1.23, 3.2], "Te85": [7.06, 7.59, 0.18], "Te86": [10.67, 11.23, 5.78], "Te87": [1.27, 6.26, 6.94], "Te88": [11.96, 1.75, 0.25], "Te89": [10.88, 2.98, 6.72], "Te90": [5.0, 6.13, 6.02], "Te91": [8.67, 4.44, 11.09], "Te92": [3.6, 7.85, 2.86], "Te93": [8.45, 1.45, 8.8], "Te94": [0.02, 11.86, 3.44], "Te95": [11.26, 5.83, 8.82], "Te96": [3.37, 2.03, 3.28], "Te97": [0.31, 8.09, 4.4], "Te98": [7.46, 4.74, 7.73], "Te99": [5.14, 4.82, 2.17], "Te100": [10.5, 10.14, 9.27], "Te101": [1.91, 2.93, 9.31], "Te102": [4.96, 10.93, 1.55]}}, "gap_in_hse06_ev": 3.88, "gap_in_r2scan_ev": 3.06, "levels": [{"charges": "+2/+1", "above_valence_edge_in_hse06_ev": 1.52, "below_conduction_edge_in_hse06_ev": 2.36, "above_valence_edge_in_r2scan_ev": 0.95}, {"charges": "+1/0", "above_valence_edge_in_hse06_ev": 0.74, "below_conduction_edge_in_hse06_ev": 3.13, "above_valence_edge_in_r2scan_ev": 0.35}, {"charges": "+2/0", "above_valence_edge_in_hse06_ev": 1.13, "below_conduction_edge_in_hse06_ev": 2.75, "above_valence_edge_in_r2scan_ev": 0.65}], "vertical_levels": [{"from_charge": "+1", "to_charge": "+2", "above_valence_edge_in_hse06_ev": -0.12, "below_conduction_edge_in_hse06_ev": 3.99, "notes_on_hse06": ["Here it lies within the valence band."]}, {"from_charge": "+1", "to_charge": "0", "above_valence_edge_in_hse06_ev": 2.04, "below_conduction_edge_in_hse06_ev": 1.84}], "u_by_charge_in_hse06_ev": {"+1": -0.77}, "states_in_hse06": [{"charge": "+2", "unpaired_electrons": 0, "carriers": "bound", "lowest_of_the_charges_tried_at_fermi_levels": "below 1.13 eV", "correction_included_in_hse06_ev": 0.17, "trapped_pairs": [{"what": "two holes, on a Te that five or six short bonds show to be hexavalent", "mainly_on": [{"atom": "Te82", "bonds": "O at 1.83, O at 1.86, O at 1.88, O at 1.88, O at 1.92 Å"}]}], "unpaired_electrons_tried_in_either_method": [0], "starts": {"HSE06": 2, "r²SCAN": 9}, "largest_force_ev_per_angstrom": 0.024, "relaxed_positions_of_atoms_that_moved_over_0.15_angstrom": {"O3": [12.08, 5.77, 7.05], "O5": [4.88, 3.17, 3.1], "O6": [6.12, 0.16, 7.31], "O7": [4.36, 9.78, 8.52], "O12": [6.52, 7.42, 6.04], "O15": [1.37, 6.4, 9.11], "O20": [1.58, 0.78, 4.26], "O21": [7.05, 0.45, 4.95], "O23": [4.64, 0.73, 4.03], "O24": [3.61, 0.25, 6.4], "O26": [6.17, 4.78, 5.11], "O27": [0.75, 3.23, 6.58], "O28": [4.76, 9.38, 2.5], "O29": [5.81, 10.12, -0.07], "O30": [5.83, 5.45, 7.74], "O31": [7.49, 3.07, 7.79], "O32": [1.41, 0.91, 9.22], "O33": [3.59, 7.42, 7.62], "O38": [5.7, 1.32, 0.79], "O41": [3.21, 2.31, 10.69], "O42": [5.27, 4.03, 11.64], "O47": [5.29, 9.85, 5.44], "O49": [1.73, 9.74, 8.77], "O50": [9.88, 4.86, 8.02], "O51": [2.24, 5.47, 11.6], "O52": [7.12, 1.06, 9.78], "O53": [2.43, 3.95, 2.62], "O56": [1.16, 8.03, 6.91], "O57": [5.11, 7.29, 4.02], "O59": [10.45, 7.52, 8.69], "O61": [3.34, 4.52, 9.2], "O65": [3.06, 2.48, 7.74], "O67": [12.43, 3.89, 2.89], "Te69": [6.76, 8.64, 4.51], "Te77": [2.88, 9.1, 7.28], "Te81": [5.83, 10.82, 9.05], "Te82": [5.31, 0.02, 5.63], "Te89": [11.46, 3.1, 6.52], "Te90": [5.14, 6.05, 6.06], "Te93": [8.58, 1.53, 8.73], "Te96": [3.26, 2.2, 3.25], "Te98": [7.77, 4.89, 7.75], "Te101": [2.09, 2.95, 9.31], "Te102": [5.06, 11.01, 1.39]}}, {"charge": "+1", "unpaired_electrons": 1, "carriers": "bound", "correction_included_in_hse06_ev": 0.05, "atoms_with_most_spin": [{"atom": "Te82", "spin": 0.3, "bonds": "O at 1.87, O at 1.94, O at 1.97, O at 2.01, O at 2.07 Å"}, {"atom": "O6", "spin": 0.16, "bonds": "Te at 1.94, Te at 2.01 Å"}, {"atom": "O23", "spin": 0.15, "bonds": "Te at 2.01, Te at 2.02 Å"}, {"atom": "O24", "spin": 0.12, "bonds": "Te at 1.88, Te at 2.07 Å"}], "other_minima": [{"uncorrected_energy_over_this_in_hse06_ev": 0.14, "unpaired_electrons": 1}], "unpaired_electrons_tried_in_either_method": [1], "starts": {"HSE06": 6, "r²SCAN": 7}, "largest_force_ev_per_angstrom": 0.042, "relaxed_positions_of_atoms_that_moved_over_0.15_angstrom": {"O6": [6.25, -0.01, 7.47], "O24": [3.41, 0.19, 6.49], "O27": [0.13, 3.33, 7.42], "O29": [5.71, 10.09, 0.02], "Te82": [5.35, 0.26, 5.77]}}, {"charge": "0", "unpaired_electrons": 0, "lowest_of_the_charges_tried_at_fermi_levels": "above 1.13 eV", "unpaired_electrons_tried_in_either_method": [0], "starts": {"HSE06": 2, "r²SCAN": 2}, "largest_force_ev_per_angstrom": 0.02}]}